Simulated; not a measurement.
{"formula": "Y6CoBr10", "space_group": "P-1", "property": "electric field gradients and quadrupole couplings", "method": {"name": "r²SCAN+rVV10", "program": "dft", "known_error": "In our tests on 74 crystals, none a known magnet or with a U, 83 quadrupole couplings lay typically 10% from the measured ones, but small ones can be far off, and in four salts with nearly degenerate d orbitals Fe's Mössbauer splittings were mostly 1.6 to 3 times too large."}, "notes": ["The gradients are for atoms at rest. Vzz is the tensor's principal value of largest size. A coupling is the size of eQVzz/h, for the isotope's tabulated quadrupole moment Q (Stone, IAEA, INDC(NDS)-0833, 2021). A site's number counts its element's sites in the structure's order.", "The gradients are those of the magnetic state, whose order, uneven filling of the orbitals or slight distortion can give a site a gradient or an asymmetry that the structure's symmetry forbids. Where it makes a site's atoms differ, the largest is given. An NQR line leaves out the hyperfine field of that order, which would split it.", "The remaining notes are on the crystal's structure and ground state.", "Without a U, the gap in r²SCAN+rVV10 of a compound with moments on an open d shell can be several times too narrow.", "r²SCAN+rVV10 can choose the wrong magnetic order, or give one to a crystal that really has none."], "caution": "Some of these results are doubtful; see the notes after them.", "values": {"sites": {"Y1": {"Vzz_1e21_V_per_m2": -3.38, "asymmetry": 0.43}, "Y2": {"Vzz_1e21_V_per_m2": -8.41, "asymmetry": 0.39}, "Y3": {"Vzz_1e21_V_per_m2": -8.71, "asymmetry": 0.43}, "Co": {"Vzz_1e21_V_per_m2": 10.6, "asymmetry": 0.03, "isotope": "59Co", "quadrupole_coupling_size_MHz": 108, "highest_NQR_line_MHz": 23.2}, "Br1": {"Vzz_1e21_V_per_m2": -11.4, "asymmetry": 0.86, "Vzz_axis": "at 88° to its shortest bond (to Y)", "isotope": "79Br", "quadrupole_coupling_size_MHz": 85.1, "highest_NQR_line_MHz": 47.5}, "Br2": {"Vzz_1e21_V_per_m2": 3.23, "asymmetry": 0.14, "Vzz_axis": "at 62° to its shortest bond (to Y)", "isotope": "79Br", "quadrupole_coupling_size_MHz": 24.1, "highest_NQR_line_MHz": 12.1}, "Br3": {"Vzz_1e21_V_per_m2": -11.6, "asymmetry": 0.82, "Vzz_axis": "at 86° to its shortest bond (to Y)", "isotope": "79Br", "quadrupole_coupling_size_MHz": 86.7, "highest_NQR_line_MHz": 47.9}, "Br4": {"Vzz_1e21_V_per_m2": -6.24, "asymmetry": 0.42, "Vzz_axis": "at 89° to its shortest bond (to Y)", "isotope": "79Br", "quadrupole_coupling_size_MHz": 46.6, "highest_NQR_line_MHz": 24.0}, "Br5": {"Vzz_1e21_V_per_m2": 5.69, "asymmetry": 0.26, "Vzz_axis": "towards a neighbouring Y", "isotope": "79Br", "quadrupole_coupling_size_MHz": 42.5, "highest_NQR_line_MHz": 21.5}}}, "structure": {"cell": {"a": 7.206, "b": 8.881, "c": 9.031, "alpha": 108.52, "beta": 97.37, "gamma": 105.78}, "sites": [["Y", "2i", 0.0282, 0.7109, 0.9122], ["Y", "2i", 0.1219, 0.0438, 0.7499], ["Y", "2i", 0.3666, 0.1388, 0.1801], ["Co", "1a", 0, 0, 0], ["Br", "2i", 0.0884, 0.3734, 0.8205], ["Br", "2i", 0.2037, 0.7312, 0.6424], ["Br", "2i", 0.2662, 0.0898, 0.4658], ["Br", "2i", 0.362, 0.4671, 0.278], ["Br", "2i", 0.4496, 0.8148, 0.0886]], "relaxed_in": "r²SCAN+rVV10", "starting_structure": "a calculated one from the Materials Project"}, "ground_state": {"method": "r²SCAN+rVV10", "program": "dft", "energy_above_hull_meV_per_atom": 0, "magnetic_order": "antiferromagnetic", "kind_of_order_is_decided_in_this_method": false}, "notes_on_the_results": {"notes": ["By Löwdin's projections, Br1's p orbital along the axis of Vzz holds 1.88 electrons, and the two across it 1.77 each on average; Br3's p orbital along the axis of Vzz holds 1.88 electrons, and the two across it 1.77 each on average; Br4's p orbital along the axis of Vzz holds 1.85 electrons, and the two across it 1.78 each on average. These counts move charge from anions to cations, so they compare only between sites with like neighbours, and to about 0.03 electron. In our tests an imbalance of under 0.2 electron followed the gradient poorly.", "Where the asymmetry is near 1, Vzz's sign and axis say little.", "The remaining notes are on the crystal's structure and ground state.", "The magnetic order is undecided, since the lowest states are too close to rank with confidence. The spins lie 7.2 Å or more apart and hardly couple, so they would be paramagnetic at all but the lowest temperatures.", "The gap depends on the order: in r²SCAN+rVV10 and on the same k-points, another state, with a net moment of 1.0 μB per formula unit, has a gap that is 0.10 eV narrower."]}, "run_times": {"this_property": ["r²SCAN+rVV10 single point with electric field gradients (34 atoms, 48 k-points, spin-polarised): 2.0 min on 16 vCPUs (AMD EPYC).", "r²SCAN+rVV10 single point (34 atoms, 48 k-points, spin-polarised): 3.0 min on 16 vCPUs (AMD EPYC).", "Together these used 79 vCPU-minutes."]}}